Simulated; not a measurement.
{"material": "A free film of polar orthorhombic (Pca2₁) Hf0.5Zr0.5O2 with (110) faces, 8 layers of cations thick, at its crystal's own lattice, with 2 × (O replaced by 2 F) on each face of the cell", "series": ["A free film of polar orthorhombic (Pca2₁) Hf0.5Zr0.5O2 with (110) faces, 8 layers of cations thick, at its crystal's own lattice, with both faces ended alike. What changes is the ending.", "A free film of a compound in the phase polar orthorhombic (Pca2₁) with (110) faces, 8 layers of cations thick, at its crystal's own lattice, with 2 × (O replaced by 2 F) on each face of the cell. What changes is the compound.", "A free film of Hf0.5Zr0.5O2 with faces that come from the fluorite cube's {110}, 8 layers of cations thick, at its crystal's own lattice, with 2 × (O replaced by 2 F) on each face of the cell. What changes is the phase and its face.", "A free film of polar orthorhombic (Pca2₁) Hf0.5Zr0.5O2 with (110) faces, 8 layers of cations thick, at its crystal's own lattice, with n × (O replaced by 2 F) on each face of the cell. What changes is the number n."], "method": "Plane-wave PAW DFT in VASP 6.6.1, with static nuclei and a 600 eV cutoff, on a neutral periodic film of Zr8Hf8O28F8 with 14 Å of vacuum and a dipole correction. It was cut from the crystal's r²SCAN+rVV10 structure (indexed on a cell of 5.249, 5.038 and 5.061 Å at 90.0°, 90.0° and 90.0°), with a face of 5.061 × 7.274 Å at 90.0°. Hf and Zr fill alternate planes, which cross the film. Energies are on a 2×1 k-mesh that is shifted off Γ. Levels are on a 2×2 one with Γ, which can miss a band's edge, and so are HSE06's energies, as differences from r²SCAN+rVV10's. One-shot HSE06 is HSE06's energy and levels on r²SCAN+rVV10's orbitals, without self-consistency. There is no vibrational energy, substrate or electrode. The learned potential PET-MAD, with an electrostatic term of ours, relaxed 519 arrangements of a face on 1 cut of the crystal, with the inside held, and then 29 whole films. With its steps, r²SCAN+rVV10 relaxed 1 structure. No larger cell was searched, and no other phase unless the film fell into it. Every atom was free, with no symmetry. The other functionals' values are single points on that structure and on its crystal's. By our own marks, a film keeps its phase if at most a twentieth of its middle layers' bonds break, as few are new, and as vectors they lie within 0.35 Å of the crystal's on average. A bond that moves by over 1.2 Å counts as broken.", "known_errors": ["We have no measured energy for this sort of ending.", "The crystals' ionisation energies in HSE06, one-shot or self-consistent, against 9 from photoemission on oxides and GaN: 7% off on average (our mark is 10%), and 3 are too large in size; the changes between them are 71% off (mark 50%), and 24 of 27 go the right way. This missed our marks.", "A search with twice the effort, from another seed, found a lower form, by over 0.02 J/m², in 3 of 34 films with an ending or moved ions that keep their phase. The largest gain was 0.09 J/m², or 8% of their mean surface energy.", "The records give the forms so found, but a film with no such start may have missed as much.", "In PBEsol, Quantum ESPRESSO's energies for each area differ from VASP's by 1.1% on average, in 82 of our bare films.", "On average over the 306 of our bare Hf0.5Zr0.5O2 films that had both, one-shot HSE06 differs from self-consistent HSE06 by 0.2% in the energy for each area, +0.05 eV (+0.6%) in the ionisation energy and +0.13 eV (+2.4%) in the gap."], "thickness_at_the_crystal's_density_nm": 1.45, "r²SCAN+rVV10_phase": "Of the 78 bonds that its middle has as cut, it has broken 0, and it has made 0 new. As vectors they lie 0.09 Å from the crystal's. The coordination there is 6.6. So it keeps its phase.", "energies": {"about": "The film's energy over that of its crystal and the gases, for the area of its two faces, so it's their mean. The cell takes up 8 HF and gives off 4 H2O, as free molecules at 0 K.", "surface_energy_J_per_m2": {"r²SCAN+rVV10": -0.347, "r²SCAN": -0.55, "PBEsol": -0.439, "LDA": -0.411, "one-shot HSE06": -0.537}, "the_compound's_usual_phase": "monoclinic (P2₁/c)", "the_film's_energy_over_that_phase's_crystal_and_the_gases_meV_per_cation": {"r²SCAN+rVV10": -60.2, "r²SCAN": -102.6, "PBEsol": -70.3, "LDA": -74.1, "one-shot HSE06": -87.5}, "its_own_crystal's_part_of_that_meV_per_cation": {"r²SCAN+rVV10": 39.3, "r²SCAN": 55.3, "PBEsol": 55.8, "LDA": 43.9, "one-shot HSE06": 66.7}, "coverage": "5.43 × (O replaced by 2 F) per nm²", "energy_of_the_change_from_the_bare_film_eV": {"for": "each (O replaced by 2 F)", "r²SCAN+rVV10": -2.653, "r²SCAN": -2.61, "PBEsol": -2.332, "LDA": -2.522, "one-shot HSE06": -2.446, "methods_agree_on_the_sign": "yes"}}, "r²SCAN+rVV10_stress": {"about": "The film's stress beyond its crystal's, as the mean of its two faces. It's positive where a face would shrink, and x is along the cell's first axis.", "surface_stress_N_per_m": {"xx": -1.07, "yy": -0.99, "xy": 0.0}}, "r²SCAN+rVV10_polarisation": {"cations'_mean_shift_against_the_anions_along_x_y_and_the_normal_A": {"in_the_crystal": [-0.289, 0.0, 0.0], "in_the_film's_middle": [-0.261, 0.0, 0.0]}, "about_that_shift": "The film's is the crystal's, plus the mean change in each middle cation's offset from the centre of the 8 anions that are its nearest in the unstrained crystal.", "that_shift_in_the_middle_along_the_crystal's_as_percent_of_it": 90}, "levels_eV": {"the_top's_vacuum_over_the_bottom's": {"r²SCAN+rVV10": 0.0, "r²SCAN": 0.0, "PBEsol": 0.01, "LDA": 0.01}, "about_the_edges": "Against the vacuum beside each face. The film's own edges are its last filled and first empty levels, wherever in the film they lie. The crystal's edges are those of the bulk, placed by the mean potential at the middle layers' cations, so they leave out surface states and confinement.", "the_film's_own_edges": {"r²SCAN+rVV10": {"top": {"ionisation_energy": 9.69, "electron_affinity": 4.97}, "bottom": {"ionisation_energy": 9.69, "electron_affinity": 4.97}, "gap": 4.72}, "one-shot HSE06": {"top": {"ionisation_energy": 10.44, "electron_affinity": 4.48}, "bottom": {"ionisation_energy": 10.44, "electron_affinity": 4.48}, "gap": 5.96}}, "the_crystal's_edges": {"r²SCAN+rVV10": {"top": {"ionisation_energy": 9.65, "electron_affinity": 5.06}, "bottom": {"ionisation_energy": 9.65, "electron_affinity": 5.06}, "gap": 4.58}, "one-shot HSE06": {"top": {"ionisation_energy": 10.4, "electron_affinity": 4.57}, "bottom": {"ionisation_energy": 10.4, "electron_affinity": 4.57}, "gap": 5.83}}, "change_in_the_crystal's_ionisation_energy_from_the_bare_film_as_the_faces'_mean": {"r²SCAN+rVV10": 3.49, "one-shot HSE06": 3.49, "methods_agree_on_the_sign": "yes"}}, "r²SCAN+rVV10_structure": {"about": "Coordinations are Hoppe's effective ones, with their weighted bond lengths. An anion's charge is Bader's, with its hydrogens'. A face's anions are those down to 1.2 Å under its outer layer of cations.", "space_group_within_0.05_A": "P2_1", "its_cut_leaves_two_like_faces": true, "the_crystal": {"coordination": 6.8, "bond_A": 2.139, "bader_charge_e": 2.67, "anions": ["4 O on 3 cations at 2.11 Å, -1.33 e", "4 O on 4 cations at 2.18 Å, -1.34 e"]}, "layers_of_cations_from_the_top": {"coordination": [5.6, 6.5, 6.6, 6.7, 6.7, 6.6, 6.5, 5.6], "bond_A": [2.053, 2.119, 2.134, 2.134, 2.134, 2.134, 2.12, 2.052], "bader_charge_e": [2.72, 2.68, 2.67, 2.67, 2.67, 2.67, 2.68, 2.72]}, "spacings_between_them_A": [1.636, 2.024, 1.616, 2.035, 1.616, 2.024, 1.636], "their_changes_from_the_crystal's_percent": [3.8, -1.7, 2.5, -1.2, 2.5, -1.7, 3.8], "each_face's_anions_and_any_foreign_ones_inside": {"top": ["2 F on 1 cation at 1.89 Å, -0.66 e", "1 F on 2 cations at 2.15 Å, -0.76 e", "1 F on 3 cations at 2.26 Å, -0.78 e", "3 O on 3 cations at 2.08 Å, -1.31 e"], "bottom": ["2 F on 1 cation at 1.89 Å, -0.66 e", "1 F on 2 cations at 2.15 Å, -0.76 e", "1 F on 3 cations at 2.26 Å, -0.78 e", "3 O on 3 cations at 2.08 Å, -1.31 e"]}, "cell_A": [[5.061, 0.0, 0.0], [0.0, 7.274, 0.0], [0.0, 0.0, 30.3]], "fractional_positions": {"F": "0.7864 0.8097 0.7692; 0.6462 0.2526 0.7666; 0.4825 0.5356 0.7173; 0.1047 0.1347 0.7168; 0.6042 0.1137 0.2832; 0.9818 0.7128 0.2828; 0.1448 0.9959 0.2335; 0.2838 0.4389 0.2308", "Zr": "0.7647 0.7576 0.7082; 0.2659 0.0457 0.6520; 0.7546 0.2444 0.5892; 0.2454 0.5282 0.5316; 0.7453 0.7200 0.4684; 0.2543 0.0037 0.4108; 0.7656 0.2027 0.3480; 0.2640 0.4907 0.2919", "Hf": "0.7530 0.2736 0.7073; 0.2417 0.5313 0.6555; 0.7436 0.7580 0.5846; 0.2472 0.0141 0.5355; 0.7469 0.2342 0.4644; 0.2434 0.4902 0.4154; 0.7412 0.7171 0.3445; 0.2525 0.9748 0.2927", "O": "0.9714 0.5067 0.7046; 0.6107 0.0112 0.6906; 0.1098 0.8082 0.6747; 0.5047 0.3098 0.6510; 0.5824 0.6945 0.6438; 0.0109 0.2693 0.6430; 0.0871 0.6012 0.5969; 0.5030 0.0135 0.5967; 0.0032 0.9805 0.5916; 0.5983 0.4886 0.5688; 0.1045 0.2808 0.5517; 0.4950 0.7844 0.5287; 0.6031 0.1636 0.5242; 0.9957 0.7605 0.5234; 0.4957 0.4877 0.4767; 0.1031 0.0845 0.4758; 0.9949 0.4639 0.4713; 0.6045 0.9675 0.4483; 0.0977 0.7596 0.4312; 0.5029 0.2678 0.4084; 0.0026 0.2347 0.4033; 0.5864 0.6472 0.4032; 0.5108 0.9790 0.3570; 0.0817 0.5536 0.3562; 0.0044 0.9384 0.3490; 0.6094 0.4402 0.3252; 0.1103 0.2371 0.3094; 0.4708 0.7416 0.2954"}}, "run_times": ["a crystal's r²SCAN+rVV10 relaxation in VASP, with steps from PET-MAD, 2 runs (12 atoms): 219 to 255 s each on 16 vCPUs (AMD EPYC).", "a search of the faces with the learned potential PET-MAD, 5 runs (48 to 52 atoms): 135 to 213 s each on 16 vCPUs (AMD EPYC, Intel Xeon).", "a film's r²SCAN+rVV10 relaxation in VASP, with steps from PET-MAD, 2 runs (48 to 52 atoms): 415 to 907 s each on 16 vCPUs (AMD EPYC).", "relaxations with the learned potential PET-MAD, 4 runs (48 to 52 atoms): 49 to 72 s each on 8 vCPUs (AMD EPYC, Intel Xeon).", "a film's single points in VASP, in r²SCAN+rVV10, r²SCAN, PBEsol and the LDA, with Bader's charges by critic2, 2 runs (48 to 52 atoms): 600 to 960 s each on 16 vCPUs (AMD EPYC).", "a film's one-shot HSE06 single point in VASP, after one in r²SCAN+rVV10, 2 runs (48 to 52 atoms): 728 to 861 s each on 16 vCPUs (AMD EPYC).", "a crystal's single points in VASP, in r²SCAN+rVV10, r²SCAN, PBEsol and the LDA, with Bader's charges by critic2 (12 atoms): 133 s on 8 vCPUs (AMD EPYC).", "a crystal's one-shot HSE06 single point in VASP, after one in r²SCAN+rVV10, 3 runs (12 atoms): 177 to 210 s each on 8 vCPUs (AMD EPYC).", "a crystal's single points in VASP, in r²SCAN+rVV10, r²SCAN, PBEsol and the LDA, with Bader's charges by critic2, 2 runs (12 atoms): 215 to 322 s each on 16 vCPUs (AMD EPYC).", "a film's HSE06 single point in VASP, after one in r²SCAN+rVV10 (48 atoms): 4,729 s on 32 vCPUs (AMD EPYC).", "a crystal's HSE06 single point in VASP, after one in r²SCAN+rVV10 (12 atoms): 884 s on 32 vCPUs (AMD EPYC).", "a molecule's r²SCAN+rVV10 relaxation in VASP, and its single points in the other functionals, 2 runs (2 to 3 atoms): 457 to 496 s each on 16 vCPUs (AMD EPYC)."]}